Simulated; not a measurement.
{"formula": "SrCe2PN5", "space_group": "I4/mcm", "property": "band gap under pressure", "method": {"name": "r²SCAN, from cells of slightly less and more volume with the shape and atoms relaxed, at 0 K", "program": "dft", "known_error": "In our tests of r²SCAN on nine mostly stiff crystals without moments, the gap's dE/d ln V was on average 1.0 eV from the measured one and its dE/dP 7 meV per GPa, though a soft crystal's error per GPa can be many times that."}, "structure": {"cell": {"a": 6.705, "c": 10.71}, "sites": [["Sr", "4a", 0, 0, 0.25], ["Ce", "8h", 0.1874, 0.6874, 0], ["P", "4b", 0, 0.5, 0.25], ["N", "4c", 0, 0, 0], ["N", "16l", 0.1323, 0.6323, 0.351]], "relaxed_in": "r²SCAN", "starting_structure": "a calculated one from the Alexandria database"}, "values": {"gap_slope_with_pressure_meV_per_GPa": 9.7, "gap_slope_with_log_volume_eV": -1.52, "least_direct_gap_slope_with_log_volume_eV": -1.68, "hydrostatic_bulk_modulus_GPa": 157}, "ground_state": {"method": "r²SCAN", "program": "dft", "energy_above_hull_meV_per_atom": 0, "band_gap_eV": 0.61, "magnetic_order": "none"}, "notes_on_the_results": {"notes": ["With 2% less and more volume (steps of 0.02 in ln V), and the shape and atoms relaxed, the pressure changes by +3.27 and −3.00 GPa, which is a bulk modulus of 157 GPa. Each 1% of volume changes a by 0.37% and c by 0.25%.", "The r²SCAN gap changes by +31 meV when squeezed and by −30 meV when stretched, so dE/d ln V is −1.52 eV and dE/dP is 9.7 meV per GPa.", "The least direct gap changes by +34 meV when squeezed and by −34 meV when stretched, so its dE/d ln V is −1.68 eV and its dE/dP is 10.7 meV per GPa.", "The remaining notes are on the crystal's structure and ground state.", "At its size, the gap in r²SCAN is typically 20 to 40% too narrow, by our tests, and can be under half the real one."]}, "run_times": {"this_property": ["r²SCAN relaxation in a fixed cell, 5 runs (18 atoms, 200 k-points): from 8 s (4 steps) to 22 s (2 steps) on 16 vCPUs, summing to 77 s.", "r²SCAN single point with band energies, 3 runs (18 atoms, 5×5×5 k-mesh, bands at 32 k-points): 22 to 24 s each on 4 vCPUs (Intel Xeon), summing to 70 s.", "Together these used 25 vCPU-minutes."]}}